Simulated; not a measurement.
{"formula": "Nb2RuB2", "space_group": "Immm", "property": "relaxed structure and formation energy", "method": {"name": "r²SCAN", "program": "dft", "known_error": "On alloys and other crystals with few anions or none in our tests, it missed measured formation enthalpies by 0.05 eV per atom and volumes by 1.5% on average. Its competing phases and elements may have used any of our builds. Put on one zero, their energies agreed within 0.13 meV per atom in nine of ten, but about one magnetic run in fifty ended in another state."}, "notes": ["A learned potential took the relaxation's first steps, and DFT finished it. No distortion of lower symmetry was looked for, except any that an order of spins or orbitals brings, so the crystal may be unstable against one.", "The hull is built from a list of measured and predicted phases of these elements, in the same method. Most of those were relaxed by a learned potential and then loosely by DFT, which in a few left the potential's cell as it was.", "In our tests the cohesive energies of 22 transition metals missed by 0.4 eV per atom on average, and a compound carries its elements' errors in proportion.", "The states at the Fermi level are averaged over about 0.1 eV.", "The formation energy is relative to bcc Nb, hcp Ru and α-rhombohedral B.", "Our list of phases has no other structure of this formula, so none was compared."], "caution": "Some of these results are doubtful; see the notes after them.", "structure": {"cell": {"a": 3.22, "b": 4.883, "c": 7.588}, "sites": [["Nb", "4i", 0, 0, 0.2938], ["Ru", "2b", 0, 0.5, 0.5], ["B", "4g", 0, 0.3168, 0]], "relaxed_in": "r²SCAN", "before_relaxation": {"source": "a calculated one from the Alexandria database", "space_group": "Immm", "cell": {"a": 3.19, "b": 4.93, "c": 7.722}, "sites": [["Nb", "4i", 0, 0, 0.2954], ["Ru", "2b", 0, 0.5, 0.5], ["B", "4g", 0, 0.3192, 0]]}}, "values": {"formation_energy_eV_per_atom": -0.646, "energy_above_hull_meV_per_atom": 76, "cohesive_energy_eV_per_atom": 6.95, "band_gap_eV": 0.0, "states_at_fermi_level_per_eV_per_atom": 0.49, "unenhanced_sommerfeld_coefficient_mJ_per_K2_per_mol_of_atoms": 1.17, "density_g_per_cm3": 8.59, "volume_Å3_per_atom": 11.93, "magnetic_order": "ferromagnetic", "kind_of_order_is_decided_in_this_method": false, "net_moment_μB_per_formula_unit": 0.23, "dimensions_of_bonding": 3, "is_polar": false, "nearest_neighbours_Å": {"B–B": 1.79, "Ru–B": 2.23, "Nb–B": 2.42}, "neighbours": {"Nb": "6 B (4 at 2.42 and 2 at 2.71 Å), 4 Ru (2 at 2.75 and 2 at 2.90 Å) and 7 Nb (4 at 3.00, 1 at 3.13 and 2 at 3.22 Å)", "Ru": "4 B at 2.23 Å, 8 Nb (4 at 2.75 and 4 at 2.90 Å) and 2 Ru at 3.22 Å", "B": "1 B at 1.79 Å, 2 Ru at 2.23 Å and 6 Nb (4 at 2.42 and 2 at 2.71 Å)"}, "lowest_mixture_of_other_formulas": [{"formula": "NbB", "space_group": "Cmcm", "share_of_atoms": 0.436, "formation_energy_eV_per_atom": -0.851, "structure_is_from": "the Materials Project"}, {"formula": "Nb7Ru6B8", "space_group": "P6/m", "share_of_atoms": 0.382, "formation_energy_eV_per_atom": -0.673, "structure_is_from": "the Materials Project"}, {"formula": "Nb3Ru5B2", "space_group": "P4/mbm", "share_of_atoms": 0.182, "formation_energy_eV_per_atom": -0.517, "structure_is_from": "the Materials Project"}], "energy_above_that_mixture_meV_per_atom": 76}, "notes_on_the_results": {"notes": ["The magnetic order is undecided, since the lowest states are too close to rank with confidence. DFT often gives a metal weak moments that the real one lacks, so this one's may not be real."]}, "run_times": {"relaxation_and_ground_state": ["The learned potential PET-MAD, first guess at the structure, which DFT may not use (5 atoms): 10 s on 4 vCPUs (AMD EPYC).", "r²SCAN single point, 5 runs: from 5 s (5 atoms, 576 k-points, light settings) to 23 s (10 atoms, 288 k-points, spin-polarised, light settings) on 4 vCPUs (Intel Xeon), summing to 66 s.", "r²SCAN single point, 4 runs (10 atoms, spin-polarised): from 4 s (288 k-points, light settings) to 17 s (768 k-points) on 16 vCPUs, summing to 38 s.", "r²SCAN relaxation, 3 runs (spin-polarised): from 8 s (5 atoms, 648 k-points, 6 steps) to 23 s (10 atoms, 768 k-points, 5 steps) on 16 vCPUs (Intel Xeon), summing to 46 s.", "r²SCAN single point with band energies (5 atoms, 1,536 k-points, bands at 555 k-points, spin-polarised): 14 s on 16 vCPUs (Intel Xeon).", "Together these used 31 vCPU-minutes."]}}